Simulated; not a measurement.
{"material": "amorphous Sb₄₂Ge₁₈S₂₃Te₁₇", "family": "infrared chalcogenide glasses", "design": {"base": "Sb", "second": "Ge", "second_percent": 18, "third": "S", "third_percent": 23, "fourth": "Te", "fourth_percent": 17}, "nominal_atomic_percent": {"Ge": 18.0, "S": 23.0, "Sb": 42.0, "Te": 17.0}, "method": "One cell of this glass, which learned potentials quenched from the melt and DFT then relaxed. One cell's values scatter about the glass's. The melts were cooled under a load, which was chosen to bring six trial glasses near their measured densities. So fast a quench leaves more disorder than a real glass has, and the composition may really crystallise or unmix. VASP then calculated the cells in r²SCAN+rVV10 at one k-point, without spin. A cell counts as relaxed if no force is over 0.15 eV/Å. A learned potential proposes how the ions follow a strain or a field, and directions in which it slides are pinned. That can leave one cell's modulus a fifth too high. The moduli are Voigt's averages, an upper bound. Neighbours are counted within 0.4 Å of the sum of their covalent radii but not across four-membered rings, and their means are over the atoms. The mean bond length averages each kind of bond's median. The formation energy is from the elements' crystals and molecules, whose runs had their own cutoff and k-meshes, with no correction. The electrons' responses are plain r²SCAN's. The spectrum is of independent electrons on a finer mesh, with the empty bands raised by HSE06's shift. Tauc's line is fitted where α is 100,000 to 400,000 per cm. The index is at 1550 nm, from that spectrum alone. The index leaves out the defects' absorption, below the Tauc gap or under 0.25 eV in r²SCAN. A nearly gapless cell's index can be a fifth from the others'.", "check_against_measurements": {"summary": "Against measurements on chalcogenide films and glasses, this method's mean error, and its root-mean-square error in a change, were: density 3% low and 4% (32 cases, and 1 with no value); Young's modulus 14% low and 20% (32 cases); index 7% high and 11% (18 cases); dielectric constant κ 4% high and 24% (8 cases, and 2 with no value); Tauc gap 22% low and 29% (27 cases). Over amorphous materials of all sorts, they were 1% high and 2% for 50 bond lengths, and 1% high and 13% for 53 coordination numbers. Between like materials the Tauc gap did no better than predicting no change. There were too few cases to judge dielectric constant κ. No formation energy or thermal conductivity was compared.", "properties": {"density": {"bar": "met", "least_change_taken_as_resolved": "10%"}, "Young's modulus": {"bar": "missed, with an error in a change of 20%, against a bar of 13% and 44% for predicting no change", "least_change_taken_as_resolved": "22%"}, "refractive index": {"bar": "missed, with an error in a change of 11%, against a bar of 3.5% and 22% for predicting no change", "least_change_taken_as_resolved": "13%"}, "mean bond length": {"bar": "missed, with an error in a change of 2.7% among films, against a bar of 2% and 22% for predicting no change", "least_change_taken_as_resolved": "4%"}, "mean coordination number": {"bar": "missed, with an error in a change of 13% (15% among films), against a bar of 10% and 69% for predicting no change", "least_change_taken_as_resolved": "17%"}}, "failed": {"Tauc gap, between like materials": "an error in a change of 29%, against a bar of 9% and 24% for predicting no change"}}, "atoms_in_the_cell": {"Ge": 18, "S": 23, "Sb": 42, "Te": 17}, "density_g_per_cm3": 5.241, "youngs_modulus_gpa": 28.913, "mean_coordination": 2.94, "mean_bond_length_angstrom": 2.698, "formation_energy_ev_per_atom": -0.017, "refractive_index": 4.941, "tauc_gap_ev": 0.318, "bulk_modulus_gpa": 19.8, "shear_modulus_gpa": 11.504, "hse06_gap_between_levels_at_gamma_ev": 0.63, "failures": ["It gave no response to a field. Its ε∞ was very uneven or far too large, as a level in the gap can make it, and is left out."], "structure_from_the_learned_potential": {"cubic_cell_side_angstrom": 14.242, "positions_angstrom": {"Ge": [[5.63, 3.107, 11.243], [1.476, 5.574, 5.972], [8.725, 10.718, 5.913], [1.65, 0.308, 7.955], [13.284, 1.494, 12.094], [13.962, 6.57, 2.857], [3.564, 7.823, 11.047], [6.509, 0.382, 0.408], [13.888, 2.401, 9.806], [9.282, 11.025, 11.004], [2.547, 2.655, 7.548], [11.43, 5.016, 10.298], [2.521, 10.017, 11.648], [5.11, 9.722, 4.292], [5.198, 13.118, 9.769], [6.831, 12.321, 6.006], [7.448, 13.92, 10.717], [2.298, 8.598, 7.985]], "S": [[11.479, 2.884, 9.617], [7.86, 12.201, 12.284], [9.442, 0.35, 7.827], [11.675, 9.454, 7.928], [3.64, 5.924, 5.833], [7.905, 6.861, 5.232], [6.083, 2.093, 9.088], [2.588, 6.775, 9.351], [6.354, 1.039, 12.341], [0.797, 4.085, 7.469], [4.652, 1.517, 1.219], [7.771, 2.165, 1.308], [14.046, 3.015, 13.594], [7.632, 4.549, 11.344], [3.098, 9.05, 3.547], [13.641, 5.534, 10.48], [11.071, 5.218, 12.606], [8.31, 11.162, 8.99], [1.352, 6.294, 1.191], [0.599, 4.665, 4.023], [12.179, 5.312, 1.896], [13.74, 0.426, 8.553], [0.271, 11.403, 6.0]], "Sb": [[9.703, 2.957, 3.725], [5.507, 2.788, 4.611], [12.022, 11.587, 13.776], [3.424, 8.165, 1.172], [12.543, 9.331, 10.305], [9.344, 0.099, 4.004], [9.701, 3.353, 13.889], [6.046, 3.866, 0.662], [11.802, 13.283, 5.226], [2.29, 4.049, 2.242], [11.168, 2.921, 6.246], [10.489, 11.6, 7.779], [6.897, 8.075, 3.063], [4.932, 9.226, 6.981], [8.978, 10.1, 3.367], [7.08, 5.895, 9.354], [2.912, 0.675, 13.785], [4.848, 4.07, 7.16], [4.878, 11.22, 11.597], [10.229, 6.071, 3.847], [9.793, 6.78, 8.901], [2.16, 12.357, 2.615], [11.722, 12.085, 10.906], [7.865, 8.515, 7.091], [11.008, 7.9, 0.624], [5.538, 12.362, 3.7], [4.876, 5.178, 3.005], [1.573, 13.459, 5.437], [2.775, 14.083, 10.366], [0.709, 0.264, 1.399], [0.272, 10.471, 3.709], [7.961, 12.546, 2.079], [7.598, 0.585, 6.216], [4.591, 12.048, 7.371], [6.772, 7.203, 13.087], [11.458, 8.65, 3.4], [4.24, 12.354, 14.164], [11.771, 2.718, 1.66], [1.92, 10.522, 0.066], [10.628, 1.062, 12.187], [13.552, 5.419, 12.969], [8.598, 2.159, 9.387]], "Te": [[13.414, 8.795, 13.619], [12.192, 11.924, 2.818], [1.08, 10.522, 9.522], [2.822, 1.962, 4.457], [13.684, 1.078, 4.695], [9.721, 8.388, 11.349], [0.291, 7.802, 6.457], [11.974, 5.631, 6.01], [6.042, 8.514, 10.379], [10.626, 14.109, 0.46], [4.08, 6.038, 12.897], [8.67, 4.012, 7.173], [8.282, 5.822, 1.091], [6.044, 9.484, 0.479], [9.529, 10.227, 0.036], [2.666, 2.665, 10.324], [0.198, 13.448, 12.998]]}}, "structure_relaxed_by_dft": {"cubic_cell_side_angstrom": 14.351, "positions_angstrom": {"Ge": [[5.657, 3.058, 11.245], [1.601, 5.643, 6.01], [8.798, 10.865, 6.067], [1.626, 0.418, 8.111], [13.43, 1.668, 12.243], [14.128, 6.553, 2.912], [3.529, 7.793, 11.146], [6.711, 0.184, 0.24], [13.948, 2.604, 9.905], [9.341, 11.22, 11.128], [2.676, 2.635, 7.41], [11.385, 5.179, 10.368], [2.573, 10.025, 11.778], [5.236, 9.831, 4.283], [5.178, 13.053, 9.851], [6.88, 12.462, 6.051], [7.387, 14.016, 10.734], [2.283, 8.752, 8.181]], "S": [[11.523, 3.048, 9.668], [7.912, 12.419, 12.394], [9.531, 0.374, 7.89], [11.76, 9.529, 8.108], [3.781, 5.899, 5.773], [7.848, 7.001, 5.466], [6.139, 2.035, 9.076], [2.449, 6.808, 9.482], [6.171, 0.93, 12.358], [0.996, 4.145, 7.533], [4.905, 1.325, 1.289], [7.996, 2.046, 0.989], [14.035, 3.189, 13.807], [7.751, 4.473, 11.441], [3.186, 9.216, 3.51], [13.474, 6.021, 10.162], [11.442, 5.351, 12.701], [8.414, 11.416, 9.098], [1.283, 6.19, 1.168], [0.696, 4.641, 4.073], [12.174, 5.364, 2.112], [13.814, 0.662, 8.599], [0.167, 11.41, 5.897]], "Sb": [[9.682, 2.988, 3.736], [5.558, 2.641, 4.509], [12.131, 11.816, 13.921], [3.467, 8.328, 1.146], [12.542, 9.395, 10.542], [9.431, 0.117, 4.037], [9.928, 3.428, 13.802], [6.13, 3.671, 0.561], [11.824, 13.306, 5.272], [2.301, 4.105, 2.195], [11.173, 2.941, 6.292], [10.651, 11.713, 7.922], [6.933, 7.977, 3.25], [4.959, 9.245, 6.941], [9.01, 10.009, 3.605], [7.104, 5.803, 9.468], [3.011, 0.762, 14.027], [5.026, 4.048, 7.047], [4.943, 11.23, 11.823], [10.377, 6.09, 3.947], [9.737, 6.929, 9.047], [2.239, 12.71, 2.825], [11.839, 12.226, 11.012], [7.826, 8.721, 7.252], [11.0, 7.954, 0.65], [5.735, 12.434, 3.632], [5.027, 5.027, 2.946], [1.43, 13.56, 5.522], [2.761, 14.066, 10.463], [0.775, 0.478, 1.548], [0.322, 10.645, 3.556], [8.293, 12.401, 2.142], [7.698, 0.615, 6.269], [4.637, 12.049, 7.405], [6.79, 7.189, 13.167], [11.548, 8.736, 3.44], [4.114, 12.441, 0.044], [11.847, 2.848, 1.684], [1.824, 10.536, 14.328], [10.798, 1.099, 12.143], [14.0, 5.636, 12.615], [8.614, 2.096, 9.514]], "Te": [[13.477, 8.555, 13.731], [12.279, 12.079, 2.764], [0.871, 10.621, 9.851], [2.823, 1.892, 4.548], [13.596, 1.084, 4.811], [9.616, 8.526, 11.483], [0.405, 7.887, 6.424], [12.13, 5.607, 6.091], [5.988, 8.534, 10.47], [10.705, 14.228, 0.304], [4.058, 6.038, 13.015], [8.652, 4.052, 7.272], [8.309, 5.734, 0.982], [6.083, 9.461, 0.507], [9.609, 10.317, 0.006], [2.689, 2.502, 10.339], [0.179, 13.744, 13.286]]}}, "run_times": ["melt and quench on a learned NEP in LAMMPS, and an anneal on PET-MAD-S 1.6, 6 runs (100 atoms): 1,025 to 1,444 s each on 4 vCPUs (AMD EPYC).", "r²SCAN+rVV10 relaxation in VASP, 6 runs (100 atoms): 597 to 3,266 s each on 16 vCPUs (AMD EPYC, Intel Xeon).", "r²SCAN response to a field in VASP, 2 runs (100 atoms): 4,006 to 11,762 s each on 16 vCPUs (AMD EPYC).", "r²SCAN+rVV10 force constants in VASP (100 atoms): 726 s on 16 vCPUs (AMD EPYC).", "r²SCAN+rVV10 elastic constants in VASP, 6 runs (100 atoms): 770 to 1,830 s each on 16 vCPUs (AMD EPYC, Intel Xeon).", "HSE06 levels in VASP, 4 runs (100 atoms): 158 to 318 s each on 16 vCPUs (AMD EPYC, Intel Xeon).", "r²SCAN optical spectrum in VASP, 4 runs (100 atoms): 467 to 999 s each on 16 vCPUs (AMD EPYC, Intel Xeon).", "r²SCAN response to a field in VASP, with no result, 2 runs: 61 to 63 s each on 16 vCPUs (Intel Xeon)."]}